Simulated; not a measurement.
{"formula": "CaCuZn", "space_group": "C2/m", "property": "plasma frequency and Fermi velocity", "method": {"name": "r²SCAN", "program": "The DFT code and BoltzTraP2 26.3.1", "known_error": "In our tests on 28 metals, its plasma frequencies missed the measured ones by 13% in the median and were mostly too high, most of all in the magnets Fe and FeSn, at 1.7 and 2.6 times the measured."}, "notes": ["BoltzTraP2 interpolated the bands from 1271 irreducible k-points. The sums over the Fermi surface are at 300 K, without spin–orbit coupling. The plasma frequency is Drude's, unscreened. All electrons are taken to have one mean free path λ, which isn't calculated. Correlations that make electrons heavier are left out."], "caution": "The crystal's structure or ground state is in some doubt; see the notes after the results.", "values": {"plasma_frequency_eV": 4.86, "rms_fermi_velocity_1e5_m_per_s": 5.78, "resistivity_times_mean_free_path_1e-16_ohm_m2": 13.0, "lowest_plasma_frequency_eV": 4.01, "highest_plasma_frequency_eV": 5.99, "resistivity_times_mean_free_path_along_best_axis_1e-16_ohm_m2": 9.24, "resistivity_times_mean_free_path_along_worst_axis_1e-16_ohm_m2": 18.2}, "structure": {"cell": {"a": 10.165, "b": 4.393, "c": 7.175, "beta": 133.36}, "sites": [["Ca", "4i", 0.056, 0, 0.3059], ["Cu", "4i", 0.3425, 0, 0.2787], ["Zn", "4i", 0.3276, 0, 0.9013]], "relaxed_in": "r²SCAN", "starting_structure": "a calculated one from the Alexandria database"}, "ground_state": {"method": "r²SCAN", "program": "dft", "energy_above_hull_meV_per_atom": 18, "magnetic_order": "none"}, "notes_on_the_results": {"notes": ["The plasma frequency is 5.99 eV along b, 4.35 at 13° from the normal to the ab plane and 4.01 at 13° from a, with a root mean square of 4.86. On their own k-mesh, these sums have 0.53 states per eV and atom at the Fermi level.", "The resistivity times λ is 9.24 × 10⁻¹⁶ Ω m² along b, 15.0 at 21° from the normal to the ab plane and 18.2 at 21° from a, with a harmonic mean of 13.0.", "The remaining notes are on the crystal's structure and ground state.", "Learned potentials relaxed some other structures of this formula and put them higher, and DFT didn't calculate them, so one may still be lower."]}, "run_times": {"this_property": ["r²SCAN single point with band energies (6 atoms, 384 k-points, bands at 186 k-points): 25 s on 4 vCPUs (AMD EPYC).", "r²SCAN single point with band energies, 4 runs (6 atoms, 384 k-points): from 9 s (bands at 320 k-points) to 15 s (bands at 1,271 k-points) on 16 vCPUs (AMD EPYC), summing to 49 s.", "BoltzTraP2, band interpolation and Boltzmann transport, 3 runs (6 atoms, 5 bands): from 7 s (186 irreducible k-points) to 11 s (1,271 irreducible k-points) on 4 vCPUs (AMD EPYC), summing to 25 s.", "Together these used 16 vCPU-minutes."]}}